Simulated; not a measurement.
{"formula": "Rb2BeTiSe4", "space_group": "Fddd", "property": "electric field gradients and quadrupole couplings", "method": {"name": "r²SCAN+rVV10", "program": "dft", "known_error": "In our tests on 74 crystals, 83 quadrupole couplings of various elements lay typically 10% from the measured ones, and within 25% four times in five, though small ones can be far off."}, "notes": ["The gradients are for atoms at rest. Vzz is the tensor's principal value of largest size. A coupling is the size of eQVzz/h, for the isotope's tabulated quadrupole moment Q (Stone, IAEA, INDC(NDS)-0833, 2021).", "The remaining notes are on the crystal's structure and ground state.", "The gap in r²SCAN+rVV10 is typically 20 to 30% too narrow, by our tests."], "structure": {"origin_choice": 2, "cell": {"a": 5.677, "b": 13.623, "c": 24.41}, "sites": [["Rb", "16g", 0.125, 0.125, 0.4471], ["Be", "8a", 0.125, 0.125, 0.125], ["Ti", "8b", 0.125, 0.125, 0.625], ["Se", "32h", 0.112, 0.2794, 0.3219]], "relaxed_in": "r²SCAN+rVV10", "starting_structure": "a calculated one from the Alexandria database"}, "values": {"sites": {"Rb": {"Vzz_1e21_V_per_m2": 2.39, "asymmetry": 0.56, "isotope": "87Rb", "quadrupole_coupling_size_MHz": 7.72, "highest_NQR_line_MHz": 4.06}, "Be": {"Vzz_1e21_V_per_m2": -0.075, "asymmetry": 0.13, "isotope": "9Be", "quadrupole_coupling_size_MHz": 0.096, "highest_NQR_line_MHz": 0.048}, "Ti": {"Vzz_1e21_V_per_m2": -1.31, "asymmetry": 0.72, "Vzz_axis": "along a", "isotope": "49Ti", "quadrupole_coupling_size_MHz": 7.83, "highest_NQR_line_MHz": 1.59}, "Se": {"Vzz_1e21_V_per_m2": 9.45, "asymmetry": 0.03}}}, "ground_state": {"method": "r²SCAN+rVV10", "program": "dft", "energy_above_hull_meV_per_atom": 0, "magnetic_order": "none"}, "run_times": {"this_property": ["r²SCAN+rVV10 single point with electric field gradients (16 atoms, 80 k-points): 54 s on 4 vCPUs (Intel Xeon)."]}}